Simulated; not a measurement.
{"formula": "ScMn3Si2", "space_group": "P6/mmm", "property": "optical response and colour of a metal", "method": {"name": "r²SCAN", "program": "dft", "known_error": "In our tests on 21 metals, its reflectance near 633 nm missed the measured one by 4 percentage points in the median, but by 19 to 28 in copper, TiN and AuAl₂, and in an earlier test by 38 in VN."}, "notes": ["The spectrum is that of independent particles, without local fields or spin–orbit coupling. The free electrons' damping isn't calculated, but taken as 0.1 eV. The transitions between bands are smeared by 0.1 eV, and their lifetimes, which would smooth peaks and dips, are left out.", "A reflectance is a flat surface's at normal incidence, and the colour is that of its mirror reflection in daylight. They and ε are means over polarisations. The film is free-standing and has that mean ε, and the sunlight is AM1.5G. The sphere is far smaller than the wavelength, and a value for a range is a mean over photon energy.", "These are the figures of the magnetic order that is given, and can change much with that order. The plasma energy and colour can be far off if the moments are false. Its magnetic order, with its orbitals, has less symmetry than the structure, and so adds to any difference between polarisations. Domains, or warmth, would average that part out.", "The lowest plasmon is taken as the first energy at which ε₁ rises through zero with an ε₂ under 2, or under 5 if that zero is sharp. The strongest peak of energy loss can lie far higher. Over 8 eV ε₁ often grazes zero, so the plasmon can be many eV wide, and another zero could have counted. Its energy hasn't been tested against measurement.", "The remaining notes are on the crystal's structure and ground state.", "r²SCAN can give a metal moments that are too large, or that the real one lacks, and can choose the wrong order."], "caution": "The crystal's structure or ground state is in some doubt; see the notes after the results.", "values": {"unscreened_plasma_energy_of_free_electrons_eV": 2.63, "polarisation_of_plasmon_and_onset": "along c", "lowest_plasmon_eV": 17.87, "interband_onset_eV": null, "reflectance_percent": {"450 nm": 49, "550 nm": 53, "633 nm": 52, "650 nm": 51}, "permittivity_at_633_nm": {"ε1": 7.1, "ε2": 22}, "interband_ε2": {"0.5 eV": 32, "0.75 eV": 28, "1 eV": 28, "1.25 eV": 27, "1.5 eV": 24, "2 eV": 22, "3 eV": 15, "5 eV": 8.5}, "colour_CIELAB": {"L*": 77, "a*": -1, "b*": 3, "C*": 3}, "sunlight_absorbed_by_an_opaque_piece_percent": 47, "daylight_through_a_10_nm_film_percent": 21, "width_of_hyperbolic_range_eV": null, "absorption_of_a_small_sphere_in_water_um2_per_um3": {"400 to 700 nm": 13, "700 to 1350 nm": 4.5}, "mean_interband_ε2_from_800_to_2500_nm": 28}, "structure": {"cell": {"a": 5.167, "c": 3.818}, "sites": [["Sc", "1a", 0, 0, 0], ["Mn", "3g", 0.5, 0, 0.5], ["Si", "2c", "1/3", "2/3", 0]], "relaxed_in": "r²SCAN", "starting_structure": "a calculated one from the Alexandria database"}, "ground_state": {"method": "r²SCAN", "program": "dft", "energy_above_hull_meV_per_atom": 89, "magnetic_order": "antiferromagnetic"}, "notes_on_the_results": {"notes": ["The free electrons' plasma energy is 2.63 eV (1.6 across c and 4.0 along c). The plasmon is given for light polarised along c, where the crystal conducts best. That polarisation's ε₁ first rises through zero at 0.72 eV, but with an ε₂ of 32 that is too damped to count as a plasmon. The lowest zero that is sharp, or has little loss, is the plasmon at 17.87 eV.", "For light polarised along c, the ε₂ of the transitions between bands is already over 1 at 0.3 eV, the lowest energy that is looked at, so no onset is given. A clear window, in which it stays under 1 just above the plasmon, is looked for only where the plasmon lies under 5 eV.", "At 633 nm, depending on the polarisation, the reflectance runs from 49 to 56%, a contrast of 8 points by the unrounded values.", "The absorption of a small sphere of it in water has no strong, clear peak between 0.5 and 5 eV, but rises to 51 μm² per μm³ by 5 eV. The sphere's plasmon needs ε₁ near −3.5 and a small ε₂.", "From 2.88 eV to 6.05 eV, ε₁ is negative for one polarisation and positive for another, and that is the widest of several such stretches. But to count as hyperbolic it has to be larger in size than ε₂ in both, and no such range is 0.05 eV wide. Within that stretch it comes nearest at 5.11 eV, where ε is 1.8 + 8.6i across c and −1.9 + 8.0i along c.", "The order of its spins splits polarisations that the structure makes alike, so its contrast between polarisations and any hyperbolic range may owe something to that order, and aren't given as values.", "The remaining notes are on the crystal's structure and ground state.", "A non-collinear magnetic order, of which none was calculated, is likely to be lower.", "In its magnetic order, a distortion strains the crystal by up to 0.8% and shifts atoms by up to 0.08 Å, which is averaged out in the structure that is given."]}, "run_times": {"this_property": ["r²SCAN single point with independent-particle optics (12 atoms, 504 k-points, 252-point k-mesh for the optics, 161 bands, k·p interpolation between the k-points, spin-polarised): 1.9 min on 16 vCPUs (AMD EPYC)."]}}